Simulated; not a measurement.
{"formula": "PdRhTe", "space_group": "Pnma", "property": "orbital make-up of the electronic states", "method": {"name": "r²SCAN, with Löwdin's projections of the states", "program": "our DFT code", "known_error": "In our tests on 61 crystals, our DFT code and VASP agreed within 0.05 eV on a centre and 1 point on a share nine times in ten, but another choice of orbitals often changes a share by 10 to 60% of itself, and typically moves a centre by 0.1 eV, or by 0.3 for an early metal's d and 0.7 for a metal's p."}, "notes": ["Our DFT code projects the states on free atoms' orbitals, made orthogonal by Löwdin's method, and our own script averages over energy, so counts and shares are approximate.", "A shell's centre is the mean energy of the middle 80% of its filled states, over all its element's atoms, and its marks are the means around their 10% and 90% points. Its count includes its share of the bonds, so a formally empty shell has one too.", "Energies are from the Fermi level, and states are counted down to −12 eV, or −17 for Te 5s and Te 5p. A shell may have gaps between its marks, so its centre is a mean and needn't be a level. Weight in a distant band can pull a mark far out, and the centre too.", "Densities of states are of both spins, and are converged to about 5%, except beside narrow peaks and in dips. Those at the Fermi level are averaged over about 0.1 eV, so beside a steep edge they take in its tail.", "The rest of the states lies in shells that aren't named, such as most elements' outer s, or in no orbital, as between the atoms. Most metals' empty p shells aren't projected on, so their neighbours' counts and shares take in part of that weight.", "These states are calculated without spin–orbit coupling, which would split Te 5p."], "structure": {"cell": {"a": 8.92, "b": 3.934, "c": 6.236}, "sites": [["Pd", "4c", 0.0717, 0.25, 0.153], ["Rh", "4c", 0.3796, 0.25, 0.9831], ["Te", "4c", 0.1443, 0.25, 0.743]], "relaxed_in": "r²SCAN", "starting_structure": "a calculated one from the Alexandria database"}, "values": {"filled_shells": {"Pd 4d": {"electrons_per_atom": 9.3, "centre_eV": -2.73, "lower_mark_eV": -4.7, "upper_mark_eV": -1.3}, "Rh 4d": {"electrons_per_atom": 8.4, "centre_eV": -2.67, "lower_mark_eV": -5.4, "upper_mark_eV": -0.8}, "Te 5s": {"electrons_per_atom": 1.7, "centre_eV": -12.91, "lower_mark_eV": -13.4, "upper_mark_eV": -7.8}, "Te 5p": {"electrons_per_atom": 3.9, "centre_eV": -5.05, "lower_mark_eV": -6.6, "upper_mark_eV": -1.3}}, "states_at_the_fermi_level_per_eV_per_atom": 0.53, "mean_states_per_eV_per_atom_in_ranges_from_the_fermi_level": {"−1.5 to 0 eV": 0.8, "−0.3 to 0 eV": 0.63, "0 to 0.3 eV": 0.48, "0 to 1.5 eV": 0.46}, "shares_at_the_fermi_level_percent": {"Rh 4d": 43, "Te 5p": 24, "Pd 4d": 21, "Te 5s": 3, "the rest": 9}, "states_at_the_fermi_level_per_eV_per_atom_of_its_element": {"Pd 4d": 0.33, "Rh 4d": 0.68, "Te 5s": 0.041, "Te 5p": 0.39}}, "ground_state": {"method": "r²SCAN", "program": "our DFT code", "energy_above_hull_meV_per_atom": 20, "magnetic_order": "none"}, "notes_on_the_results": {"notes": ["Within 1.5 eV of the Fermi level the density of states, per eV and atom and averaged over about 0.1 eV, is highest (1.29) at the lower end of that range. Within 1.5 eV of the Fermi level it is lowest (0.38) at +1.35 eV."]}, "run_times": {"this_property": ["Our DFT code, r²SCAN single point with density of states (12 atoms, 216 k-points, 1,496-point k-mesh for the density of states): 59 s on 16 vCPUs (Intel Xeon)."]}}